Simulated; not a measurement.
{"formula": "BiSF", "space_group": "P6_3/mmc", "property": "electric field gradients and quadrupole couplings", "method": {"name": "r²SCAN", "program": "dft", "known_error": "In our tests on 74 crystals, 83 quadrupole couplings of various elements lay typically 10% from the measured ones, and within 25% four times in five, though small ones can be far off."}, "notes": ["The gradients are for atoms at rest. Vzz is the tensor's principal value of largest size. A coupling is the size of eQVzz/h, for the isotope's tabulated quadrupole moment Q (Stone, IAEA, INDC(NDS)-0833, 2021, and for Bi arXiv:2503.19488). A site's number counts its element's sites in the structure's order. The gradients are calculated with harder PAW data than usual, which can change the gradients at elements other than Bi by about a tenth.", "Spin–orbit coupling is left out, which can move the gradients at and beside Bi. In our tests it moved some heavy elements' by next to nothing, and Bi's in Bi₂Se₃ by over half.", "The remaining notes are on the crystal's structure and ground state.", "Without spin–orbit coupling, the gap in r²SCAN of a compound of Pb, Bi or Po can be far wider than the real one, as it is in PbTe and Bi₂Te₃.", "With spin–orbit coupling a gap in r²SCAN is usually too narrow, so it needn't be nearer the real one than the gap without."], "structure": {"cell": {"a": 4.189, "c": 17.133}, "sites": [["Bi", "2a", 0, 0, 0], ["Bi", "2c", "1/3", "2/3", 0.25], ["S", "4f", "1/3", "2/3", 0.0865], ["F", "2b", 0, 0, 0.25], ["F", "2d", "1/3", "2/3", 0.75]], "relaxed_in": "r²SCAN", "starting_structure": "a calculated one, made by putting other elements into a structure from the Materials Project or the Crystallography Open Database and relaxing it with the learned potential PET-OMat"}, "values": {"sites": {"Bi1": {"Vzz_1e21_V_per_m2": 7.36, "asymmetry": 0.0, "Vzz_axis": "along c", "isotope": "209Bi", "quadrupole_coupling_size_MHz": 75.1, "highest_NQR_line_MHz": 12.5}, "Bi2": {"Vzz_1e21_V_per_m2": -54.5, "asymmetry": 0.0, "Vzz_axis": "along c", "isotope": "209Bi", "quadrupole_coupling_size_MHz": 556, "highest_NQR_line_MHz": 92.7}, "S": {"Vzz_1e21_V_per_m2": 2.46, "asymmetry": 0.0, "isotope": "33S", "quadrupole_coupling_size_MHz": 4.12, "highest_NQR_line_MHz": 2.06}, "F1": {"Vzz_1e21_V_per_m2": -4.24, "asymmetry": 0.0}, "F2": {"Vzz_1e21_V_per_m2": -4.36, "asymmetry": 0.0}}}, "ground_state": {"method": "r²SCAN", "program": "dft", "energy_above_hull_meV_per_atom": 37, "magnetic_order": "none"}, "notes_on_the_results": {"notes": ["By Löwdin's projections, Bi1's p orbital along the axis of Vzz holds 0.68 electrons, and the two across it 0.71 each on average; Bi2's p orbital along the axis of Vzz holds 0.67 electrons, and the two across it 0.42 each on average. These counts move charge from anions to cations, so they compare only between sites with like neighbours, and to about 0.03 electron. In our tests such counts followed large changes of a gradient, but not always those of about 10%."]}, "run_times": {"this_property": ["r²SCAN single point with electric field gradients (12 atoms, 243 k-points, 800 eV cutoff): 23 s on 4 vCPUs (AMD EPYC).", "r²SCAN single point (12 atoms, 243 k-points): 10 s on 4 vCPUs (AMD EPYC).", "Together these used 2.2 vCPU-minutes."]}}